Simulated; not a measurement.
{"material": "amorphous SiO₂/largely crystalline HfO₂ with an oxide layer of 50% Al and 50% Be, at 3.6×10¹⁴ cations/cm²", "family": "thinner and thicker dipole layers between amorphous silica and largely crystalline hafnia", "design": {"dopant": "Be", "codopant": "Al", "share": 50, "cations": 4}, "added_cations_1e14_per_cm2": {"Al": 1.81, "Be": 1.81}, "method": "Learned potentials made this structure. NEP89 quenched the two films, and PET-MAD relaxed them, and then, with every mass set to 25 u, melted the middle of the stack at 5000 K, held it at 3200 K for 4.5 ps, cooled it to 1400 K in 9 ps and then to 100 K, and relaxed it. r²SCAN at 500 eV (PAW, Γ point, dipole correction) then relaxed it for up to 12 steps, towards 0.12 eV/Å. Atoms tagged 0 stayed where the potentials put them, and those tagged 2 moved as one body. The undoped stacks' and crystalline oxides' values were calculated beforehand in the DFT code, with the same PAW files. A threshold shift is the vacuum step of a blank, which is the same stack with a layer of HfO₂, less this stack's. The blank's layer has as many cations as this one. What HSE06 adds to the blank is taken from a blank with eight. No cell was tested for whether bonds still join the silica to the hafnia.", "check_against_measurements": "At this dose the method failed its check. With La, Al and Y, mean shifts from the blank were 0.165 V off, where predicting no shift gives 0.166, though the three came out in the measured order. From the stack with no layer, which wasn't the check's zero, they were 0.05 V off. The measured values were interpolated or scaled from other doses, and the other elements and quantities are unchecked at this one. Measured with Al alone, in other stacks: +40 mV for each 10¹⁴/cm² (Suarez-Segovia et al., IEEE Electron Device Letters), and +0.12 V for 0.56 nm of its oxide (Zheng et al., IEEE Transactions on Electron Devices, 2022). No measured shift was compared for Be.", "limits": "There is no silicon channel, gate metal or fixed charge, and the layer was put at the interface by hand. The potentials have no explicit long-range electrostatics. PET-MAD's energies favour large dipoles more than r²SCAN's do, so it probably exaggerates differences between layers. The slab's free faces can set its gap. The melt's height is fixed by an assumed volume for each oxide, which the added thickness mostly repeats.", "note": "This is one small glass. Its step scatters from glass to glass by 0.6 to 1.2 V, depending on the layer, so only the mean of many is a prediction. A state's shares are as the DFT code divides it among the atoms, and another division would give other shares.", "zero_of_the_shifts": "The blank only adds HfO₂ to HfO₂, which should shift nothing, yet its vacuum step lies 0.21 ± 0.05 V from that of the stack with no layer, for an unknown cause. So the zero of these shifts is unsure by about that much, and those from the blank were mostly more negative than the measured ones.", "threshold_shift_of_all_cells_V": {"mean": 0.135, "standard_error": 0.071, "cells": 126, "mean_from_the_stack_with_no_layer": 0.341}, "r2SCAN": {"vacuum_step_hafnia_less_silica_eV": -2.184, "slab_gap_eV": 3.894, "highest_filled_state_shares": {"Si": 0.01, "O": 0.95, "Hf": 0.03, "Al": 0.01, "Be": 0.0}, "lowest_empty_state_shares": {"Si": 0.0, "O": 0.39, "Hf": 0.61, "Al": 0.0, "Be": 0.0}, "threshold_shift_V": 0.02, "largest_force_left_eV_per_angstrom": 0.088, "dopants": {"Al": {"effective_coordination_number": 4.14, "oxygen_bond_angstrom": 1.8, "share_of_its_oxygens_on_Si": 0.22, "share_of_its_oxygens_on_Hf": 0.78}, "Be": {"effective_coordination_number": 3.98, "oxygen_bond_angstrom": 1.645, "share_of_its_oxygens_on_Si": 0.25, "share_of_its_oxygens_on_Hf": 0.88}}, "Si_O_Si_bridges": 42, "oxygens_on_one_Si": 11, "O_O_bonds": 0}, "structure_from_the_learned_potentials": {"cell_angstrom": [10.5, 10.5, 27.0], "elements": "Si Si O O Si O Si O O O O O Si O O O Si O O O O Si O O Si O O O O O Si O O O O O O Si O O Si O O O Si O O O O O O Si O Si O O O Si O Si Si O Si Si Si Si Si O Si O Si O O O O Hf O Hf O O Hf O O Hf Hf Hf O Hf Hf O Hf O O O O O O O O Hf Hf O O O Hf Hf O Hf O O O O O Hf O O Hf Hf O O O Hf O O O O O Hf O O O Hf Hf O O O O Hf Hf Hf O O O O O Al O Be O O Al Be O", "tags": "111011001010100101001111001110011000111011100111001000000111101000000110222122221111121121111222212122212212221121122211112111211122212211212121111111111", "positions_angstrom": [[10.22, 7.281, 12.788], [10.168, 4.49, 11.315], [9.728, 7.656, 9.76], [8.092, 8.083, 7.624], [0.241, 2.904, 8.951], [8.686, 7.554, 13.298], [3.524, 4.917, 7.649], [3.116, 3.634, 6.705], [9.192, 10.014, 10.312], [4.098, 6.416, 5.158], [4.058, 3.451, 11.212], [0.769, 2.7, 5.728], [10.424, 8.972, 10.366], [2.774, 8.664, 6.127], [2.64, 6.227, 7.29], [7.74, 1.582, 9.498], [5.498, 5.743, 5.79], [0.462, 4.225, 9.888], [1.29, 6.825, 5.202], [4.812, 10.078, 5.722], [3.435, 8.816, 10.544], [4.419, 4.855, 10.449], [10.37, 6.008, 11.81], [3.014, 0.983, 10.272], [6.309, 0.128, 5.916], [5.06, 5.32, 7.296], [5.46, 8.283, 12.054], [3.963, 6.269, 11.1], [3.432, 4.633, 9.189], [6.863, 2.955, 7.359], [2.055, 2.389, 6.684], [5.254, 1.94, 9.322], [3.149, 7.838, 13.136], [10.346, 6.828, 7.543], [1.585, 2.335, 8.243], [8.13, 5.674, 8.637], [1.75, 8.878, 15.758], [8.905, 1.081, 10.452], [4.855, 1.212, 12.006], [6.619, 6.899, 5.734], [9.204, 0.585, 13.332], [10.262, 1.817, 10.033], [7.473, 6.554, 11.08], [3.594, 10.123, 8.157], [2.75, 7.057, 5.896], [8.589, 4.236, 10.886], [6.0, 4.724, 10.041], [2.979, 0.038, 13.654], [6.418, 1.572, 5.156], [9.166, 7.465, 5.302], [8.59, 1.306, 12.04], [3.431, 10.082, 6.55], [10.021, 4.987, 5.791], [7.791, 7.989, 6.016], [2.642, 0.963, 6.186], [6.151, 4.342, 5.182], [6.517, 0.387, 7.501], [3.948, 7.814, 11.723], [1.213, 9.593, 9.58], [2.816, 9.994, 9.626], [4.307, 1.912, 10.655], [9.66, 3.036, 7.712], [7.53, 5.272, 10.143], [9.029, 7.041, 8.463], [10.364, 6.546, 5.932], [6.956, 3.012, 5.726], [6.589, 1.735, 8.386], [8.534, 3.008, 5.329], [9.867, 3.431, 6.137], [10.331, 2.802, 16.017], [4.117, 1.149, 13.465], [7.341, 9.453, 5.463], [6.077, 7.365, 21.837], [8.469, 9.114, 19.83], [3.269, 0.364, 21.785], [1.105, 2.938, 14.182], [5.748, 2.115, 20.026], [9.886, 0.361, 20.316], [6.076, 0.365, 21.838], [3.22, 9.116, 19.828], [4.151, 4.531, 14.395], [8.293, 10.073, 14.062], [1.806, 0.373, 17.664], [2.788, 2.048, 17.841], [5.411, 0.414, 16.363], [7.22, 9.114, 21.415], [4.203, 6.039, 15.962], [8.775, 2.247, 17.471], [4.635, 7.365, 20.311], [5.38, 5.552, 13.238], [0.379, 7.375, 16.071], [1.894, 3.918, 17.55], [4.389, 7.422, 18.16], [5.748, 5.614, 20.025], [3.219, 2.116, 19.828], [0.827, 0.362, 21.841], [3.219, 5.618, 19.829], [6.864, 1.714, 16.937], [8.517, 3.866, 21.79], [8.596, 5.586, 17.759], [1.972, 5.612, 21.416], [6.076, 3.866, 21.839], [0.497, 9.113, 20.028], [5.63, 3.868, 15.36], [7.222, 5.614, 21.416], [1.972, 2.112, 21.416], [10.166, 5.484, 16.459], [7.221, 2.114, 21.416], [0.827, 3.863, 21.844], [3.267, 3.865, 21.784], [9.685, 7.437, 18.21], [1.864, 7.164, 17.585], [8.469, 2.116, 19.831], [5.613, 7.547, 16.384], [0.235, 8.602, 11.93], [3.269, 7.365, 21.787], [9.884, 7.362, 20.316], [4.636, 3.866, 20.312], [4.322, 0.178, 18.175], [9.824, 3.821, 18.267], [7.422, 3.993, 17.464], [3.17, 5.609, 17.686], [0.497, 5.613, 20.029], [6.598, 9.389, 17.011], [0.557, 7.09, 14.14], [9.266, 0.348, 18.022], [0.496, 2.113, 20.031], [2.842, 9.132, 17.605], [4.577, 4.009, 18.181], [9.19, 8.474, 15.898], [0.828, 7.362, 21.84], [1.973, 9.111, 21.415], [9.884, 3.862, 20.317], [5.339, 0.824, 14.465], [8.518, 7.365, 21.79], [8.518, 0.363, 21.788], [4.191, 9.097, 15.914], [8.413, 8.999, 17.689], [4.636, 0.366, 20.313], [6.652, 6.984, 12.828], [5.747, 9.116, 20.025], [6.723, 7.835, 14.744], [8.469, 5.617, 19.831], [2.093, 4.499, 14.847], [7.204, 6.965, 17.449], [5.794, 3.299, 16.974], [3.266, 2.568, 13.773], [8.242, 8.549, 14.546], [0.209, 3.59, 12.564], [0.086, 1.1, 13.833], [2.912, 9.005, 14.421], [0.361, 4.06, 16.945], [4.228, 2.103, 16.552]]}, "structure_after_r2SCAN": {"cell_angstrom": [10.5, 10.5, 27.0], "elements": "Si Si O O Si O Si O O O O O Si O O O Si O O O O Si O O Si O O O O O Si O O O O O O Si O O Si O O O Si O O O O O O Si O Si O O O Si O Si Si O Si Si Si Si Si O Si O Si O O O O Hf O Hf O O Hf O O Hf Hf Hf O Hf Hf O Hf O O O O O O O O Hf Hf O O O Hf Hf O Hf O O O O O Hf O O Hf Hf O O O Hf O O O O O Hf O O O Hf Hf O O O O Hf Hf Hf O O O O O Al O Be O O Al Be O", "tags": "111011001010100101001111001110011000111011100111001000000111101000000110222122221111121121111222212122212212221121122211112111211122212211212121111111111", "positions_angstrom": [[10.4, 7.259, 12.673], [10.262, 4.475, 11.26], [9.733, 7.702, 9.735], [8.092, 8.083, 7.624], [0.242, 2.892, 8.931], [8.874, 7.564, 13.163], [3.524, 4.917, 7.649], [3.116, 3.634, 6.705], [9.235, 10.028, 10.421], [4.098, 6.416, 5.158], [4.135, 3.432, 11.225], [0.769, 2.7, 5.728], [10.476, 8.992, 10.332], [2.774, 8.664, 6.127], [2.64, 6.227, 7.29], [7.706, 1.554, 9.536], [5.498, 5.743, 5.79], [0.511, 4.223, 9.822], [1.29, 6.825, 5.202], [4.812, 10.078, 5.722], [3.437, 8.794, 10.51], [4.503, 4.812, 10.407], [10.482, 6.003, 11.682], [3.026, 0.979, 10.293], [6.309, 0.128, 5.916], [5.06, 5.32, 7.296], [5.549, 8.314, 11.945], [4.089, 6.255, 11.007], [3.476, 4.58, 9.184], [6.863, 2.955, 7.359], [2.055, 2.389, 6.684], [5.221, 1.965, 9.248], [3.306, 7.715, 13.072], [10.346, 6.828, 7.543], [1.585, 2.335, 8.243], [8.13, 5.674, 8.637], [2.024, 8.734, 15.68], [8.901, 1.094, 10.475], [5.016, 1.14, 11.875], [6.619, 6.899, 5.734], [9.378, 0.6, 13.267], [10.247, 1.823, 10.019], [7.558, 6.56, 10.994], [3.594, 10.123, 8.157], [2.75, 7.057, 5.896], [8.664, 4.219, 10.891], [6.081, 4.65, 10.033], [3.206, -0.089, 13.576], [6.418, 1.572, 5.156], [9.166, 7.465, 5.302], [8.63, 1.359, 12.071], [3.431, 10.082, 6.55], [10.021, 4.987, 5.791], [7.791, 7.989, 6.016], [2.642, 0.963, 6.186], [6.151, 4.342, 5.182], [6.517, 0.387, 7.501], [4.048, 7.786, 11.634], [1.226, 9.636, 9.512], [2.829, 9.999, 9.615], [4.345, 1.895, 10.614], [9.66, 3.036, 7.712], [7.595, 5.23, 10.132], [9.029, 7.041, 8.463], [10.364, 6.546, 5.932], [6.956, 3.012, 5.726], [6.589, 1.735, 8.386], [8.534, 3.008, 5.329], [9.867, 3.431, 6.137], [10.697, 2.638, 15.857], [4.345, 1.011, 13.355], [7.341, 9.453, 5.463], [6.468, 7.169, 21.658], [8.86, 8.918, 19.651], [3.66, 0.168, 21.606], [1.375, 2.876, 14.027], [6.139, 1.919, 19.848], [10.277, 0.165, 20.137], [6.467, 0.17, 21.659], [3.611, 8.92, 19.649], [4.453, 4.412, 14.208], [8.549, 10.065, 14.07], [2.15, 0.186, 17.569], [3.151, 1.848, 17.67], [5.753, 0.222, 16.188], [7.612, 8.918, 21.236], [4.562, 5.845, 15.822], [9.125, 2.052, 17.267], [5.026, 7.169, 20.132], [5.628, 5.561, 13.114], [0.68, 7.213, 15.934], [2.249, 3.723, 17.402], [4.749, 7.235, 18.012], [6.139, 5.418, 19.846], [3.61, 1.92, 19.65], [1.218, 0.166, 21.662], [3.61, 5.422, 19.65], [7.214, 1.528, 16.726], [8.908, 3.67, 21.611], [8.948, 5.388, 17.579], [2.364, 5.416, 21.237], [6.468, 3.67, 21.66], [0.888, 8.918, 19.849], [5.932, 3.676, 15.122], [7.613, 5.418, 21.237], [2.363, 1.917, 21.237], [10.518, 5.288, 16.298], [7.612, 1.918, 21.237], [1.218, 3.667, 21.665], [3.659, 3.669, 21.605], [10.044, 7.254, 18.022], [2.231, 6.957, 17.426], [8.86, 1.92, 19.652], [5.935, 7.375, 16.259], [0.429, 8.58, 11.847], [3.66, 7.169, 21.608], [10.276, 7.166, 20.137], [5.027, 3.67, 20.133], [4.672, 0.01, 18.01], [10.178, 3.625, 18.093], [7.78, 3.801, 17.241], [3.515, 5.403, 17.514], [0.888, 5.417, 19.85], [6.897, 9.207, 16.952], [0.751, 6.987, 14.002], [9.608, 0.164, 17.841], [0.887, 1.917, 19.852], [3.177, 8.941, 17.48], [4.965, 3.818, 17.993], [9.487, 8.321, 15.739], [1.22, 7.167, 21.662], [2.365, 8.916, 21.236], [10.276, 3.666, 20.138], [5.6, 0.638, 14.295], [8.909, 7.169, 21.611], [8.909, 0.167, 21.609], [4.483, 8.93, 15.78], [8.737, 8.824, 17.527], [5.027, 0.17, 20.134], [6.804, 7.067, 12.715], [6.138, 8.92, 19.846], [6.97, 7.852, 14.634], [8.86, 5.421, 19.652], [2.4, 4.418, 14.707], [7.56, 6.758, 17.243], [6.145, 3.112, 16.739], [3.508, 2.423, 13.69], [8.504, 8.504, 14.43], [0.378, 3.598, 12.49], [0.323, 1.056, 13.63], [3.168, 8.885, 14.342], [0.712, 3.874, 16.803], [4.586, 1.913, 16.381]]}, "run_times": ["melt and quench of 2 cells with the learned potential PET-MAD, 64 runs (153 atoms): 2,022 to 5,559 s each on 4 vCPUs (AMD EPYC, Intel Xeon).", "r²SCAN relaxation, 128 runs (153 atoms): 87 to 717 s each on 16 vCPUs (AMD EPYC, Intel Xeon).", "HSE06 single point, 4 runs (153 atoms): 352 to 826 s each on 16 vCPUs (AMD EPYC, Intel Xeon)."]}